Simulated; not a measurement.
{"formula": "Li4NiMn3(PO4)4", "space_group": "Pm", "property": "magnetic ground state among collinear orders", "method": {"name": "r²SCAN+U (U = 2.4 eV on Ni and 1.7 eV on Mn)", "program": "dft", "known_error": "On oxides and halides with a U in our tests, it told rightly whether a magnet has a net moment or is an antiferromagnet in 158 of 184, missed measured ordered moments by 0.3 μB on average, and gave an order to 10 of 11 that really have none. Its competing phases and elements may have used any of our builds. Put on one zero, their energies agreed within 0.13 meV per atom in nine of ten, but about one magnetic run in fifty ended in another state."}, "notes": ["The moments are spins alone, and a site's is that within a sphere whose radius is about 0.4 of its atom's shortest bond.", "A label such as Mn1 counts that element's sites, in the structure's order.", "In our tests on oxides, the gap in r²SCAN with a U missed measured ones by 0.5 eV on average, and was about as often too wide as too narrow."], "caution": "Some of these results are doubtful; see the notes after them.", "values": {"magnetic_order": "ferrimagnetic", "kind_of_order_is_decided_in_this_method": true, "net_moment_μB_per_formula_unit": 3.0, "magnetisation_T": 0.12, "site_moments_μB": {"Ni": -1.73, "Mn1": -4.23, "Mn2": 4.23, "Mn3": 4.23}, "list_of_orders": [{"order": "the ground state's order (spins opposed in all of the Mn2–Ni pairs at 3.86 Å, all of the Mn1–Mn3 pairs at 3.87 Å, all of the Mn2–Ni pairs at 3.89 Å, all of the Mn3–Ni pairs at 5.46 Å and all of the Mn1–Mn2 pairs at 5.50 Å)", "energy_meV_per_magnetic_atom": -13.7}, {"order": "spins opposed in all of the Mn2–Ni pairs at 3.86 Å, all of the Mn1–Mn3 pairs at 3.87 Å, all of the Mn2–Ni pairs at 3.89 Å, all of the Mn3–Ni pairs at 5.46 Å and none of the Mn1–Mn2 pairs at 5.50 Å", "energy_meV_per_magnetic_atom": -12.7}, {"order": "spins opposed in all of the Mn2–Ni pairs at 3.86 Å, all of the Mn1–Mn3 pairs at 3.87 Å, all of the Mn2–Ni pairs at 3.89 Å, none of the Mn3–Ni pairs at 5.46 Å and all of the Mn1–Mn2 pairs at 5.50 Å", "energy_meV_per_magnetic_atom": -12.3}, {"order": "Mn opposed to Ni (spins opposed in all of the Mn2–Ni pairs at 3.86 Å, none of the Mn1–Mn3 pairs at 3.87 Å, all of the Mn2–Ni pairs at 3.89 Å, all of the Mn3–Ni pairs at 5.46 Å and none of the Mn1–Mn2 pairs at 5.50 Å)", "energy_meV_per_magnetic_atom": -7.2}, {"order": "parallel spins", "energy_meV_per_magnetic_atom": 0}]}, "structure": {"cell": {"a": 4.717, "b": 6.044, "c": 10.341, "beta": 90.01}, "sites": [["Li", "2c", 0, 0.2511, 0], ["Li", "2c", 0.4984, 0.2489, 0.5083], ["Ni", "1a", 0.0226, 0, 0.7258], ["Mn", "1a", 0.4758, 0, 0.2251], ["Mn", "1b", 0.5281, 0.5, 0.7818], ["Mn", "1b", 0.9708, 0.5, 0.2863], ["P", "1a", 0.5926, 0, 0.9055], ["P", "1a", 0.9127, 0, 0.419], ["P", "1b", 0.0865, 0.5, 0.5962], ["P", "1b", 0.4094, 0.5, 0.0944], ["O", "1a", 0.2352, 0, 0.4129], ["O", "1a", 0.2693, 0, 0.8983], ["O", "1a", 0.7076, 0, 0.045], ["O", "1a", 0.7924, 0, 0.5579], ["O", "1b", 0.2155, 0.5, 0.4591], ["O", "1b", 0.2867, 0.5, 0.9562], ["O", "1b", 0.7325, 0.5, 0.0976], ["O", "1b", 0.7636, 0.5, 0.5968], ["O", "2c", 0.2167, 0.295, 0.6663], ["O", "2c", 0.2764, 0.2969, 0.1641], ["O", "2c", 0.7331, 0.2012, 0.8364], ["O", "2c", 0.7771, 0.2017, 0.3484]], "relaxed_in": "r²SCAN+U (U = 2.4 eV on Ni and 1.7 eV on Mn)", "starting_structure": "a calculated one from the Materials Project"}, "ground_state": {"method": "r²SCAN+U", "program": "dft", "energy_above_hull_meV_per_atom": 3}, "notes_on_the_results": {"notes": ["By their coarse meshes of k-points, the list's energies can be several meV off.", "Spins are opposed in all of the Mn2–Ni pairs at 3.86 Å and in all of the Mn1–Mn3 pairs at 3.87 Å.", "This is the lowest state found from 34 collinear starts. The list's distances and energies, per Ni or Mn atom, are from rougher runs with fewer k-points, on the structure relaxed from parallel spins. With the full k-points, and relaxed only where that promised a gain, this state lies 13.7 meV per Ni or Mn atom below parallel spins. Relaxing this order promised next to no gain, so its structure is the one to which the parallel start relaxed. The list leaves out further states, from −11.4 up."]}}